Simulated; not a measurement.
{"formula": "LaHP2O7·3H2O", "space_group": "Aea2", "property": "band gap", "method": {"name": "HSE06, without phonons or spin–orbit coupling, but for the values that name the coupling", "program": "dft"}, "structure": {"cell": {"a": 13.551, "b": 18.19, "c": 6.769}, "sites": [["La", "8b", 0.0701, 0.2077, 0.0026], ["H", "8b", 0.0856, 0.3852, 0.0797], ["H", "8b", 0.0461, 0.3812, 0.861], ["H", "8b", 0.114, 0.0501, 0.772], ["H", "8b", 0.0848, 0.114, 0.6299], ["H", "8b", 0.159, 0.0673, 0.2104], ["H", "8b", 0.2106, 0.1365, 0.2984], ["H", "8b", 0.2612, -0.0362, 0.2015], ["P", "8b", 0.1392, 0.4227, 0.503], ["P", "8b", 0.1648, 0.2694, 0.4958], ["O", "8b", 0.0386, 0.4039, 0.5809], ["O", "8b", 0.0451, 0.3566, 0.9891], ["O", "8b", 0.0968, 0.2559, 0.671], ["O", "8b", 0.0975, 0.273, 0.3146], ["O", "8b", 0.1177, 0.1034, 0.7545], ["O", "8b", 0.1412, 0.4505, 0.2918], ["O", "8b", 0.1477, 0.1182, 0.2499], ["O", "8b", 0.1934, 0.4782, 0.6423], ["O", "8b", 0.2098, 0.3517, 0.5196], ["O", "8b", 0.2475, 0.2201, 0.9792]], "relaxed_in": "r²SCAN+rVV10", "starting_structure": "a measured one from the Crystallography Open Database"}, "values": {"band_gap_eV": 7.15, "gap_type": "direct", "valence_top_at": "Γ", "conduction_bottom_at": "Γ", "least_direct_gap_eV": 7.15, "band_gap_with_spin_orbit_eV": 7.13}, "ground_state": {"method": "r²SCAN+rVV10", "program": "dft", "energy_above_hull_meV_per_atom": 19, "band_gap_eV": 5.78, "magnetic_order": "none"}, "notes_on_the_results": {"notes": ["The gap with spin–orbit coupling is HSE06's, less the 0.02 eV that the coupling takes from the gap in r²SCAN on this structure."], "on_the_method": {"known_error": "In our tests on 19 crystals other than halides to which it gave over 6 eV, HSE06 missed the measured gap, mostly an edge of absorption, by 0.65 eV on average, and was usually too narrow."}}, "run_times": {"this_property": ["HSE06 single point (80 atoms, 6 k-points): 1.8 min on 32 vCPUs (Intel Xeon).", "r²SCAN single point, 2 runs (80 atoms): 17 s (12 k-points) and 43 s (48 k-points) on 16 vCPUs (AMD EPYC).", "r²SCAN single point with band energies, 2 runs (80 atoms, 12 k-points): 32 s (bands at 5 k-points) and 2.2 min (bands at 44 k-points) on 16 vCPUs (AMD EPYC).", "r²SCAN+SOC single point with band energies (80 atoms, 12 k-points, with a search for the band edges): 1.8 h on 16 vCPUs (Intel Xeon).", "Together these used 31 vCPU-hours.", "Of these, the runs added for a study of the band edges with spin–orbit coupling used 30 vCPU-hours."]}}